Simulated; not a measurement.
{"formula": "RbKGeI4", "space_group": "I4mm", "property": "Bader charges", "method": {"name": "r²SCAN+rVV10, with Bader's analysis of the density", "program": "our DFT code", "known_error": "In our tests on over 100 crystals, our DFT code's and VASP's mean charges of an element differed by 0.01 e in the median, and by about 0.3 e at most, in perchlorates, where our DFT code's match a calculation with all the electrons."}, "notes": ["Sites are numbered by element in the order of the structure's list, and are given only where an element's atoms differ by 0.05 e or more.", "A Bader charge is not an oxidation state: in a salt it's usually smaller, and in an alloy it also counts how the atoms share the space.", "Our own script averages the atoms' charges, and gives any maximum of the density on a bond between two like atoms of a non-metal or metalloid to those atoms.", "The values leave out spin–orbit coupling.", "The remaining notes are on the crystal's structure and ground state.", "With spin–orbit coupling a gap in r²SCAN+rVV10 is usually too narrow, so it needn't be nearer the real one than the gap without."], "caution": "The crystal's structure or ground state is in some doubt; see the notes after the results.", "values": {"mean_charges_e": {"Rb": 0.85, "K": 0.87, "Ge": 0.73, "I": -0.61}, "charges_of_unlike_sites_e": {"I1": -0.7, "I2": -0.67, "I3": -0.54}, "mean_basin_volumes_Å3": {"Rb": 31.6, "K": 25.5, "Ge": 18.1, "I": 53.4}}, "structure": {"cell": {"a": 5.771, "c": 17.996}, "sites": [["Rb", "2a", 0, 0, 0], ["K", "2a", 0, 0, 0.2752], ["Ge", "2a", 0, 0, 0.639], ["I", "2a", 0, 0, 0.4691], ["I", "2a", 0, 0, 0.8029], ["I", "4b", 0, 0.5, 0.1396]], "relaxed_in": "r²SCAN+rVV10", "starting_structure": "a calculated one from the Alexandria database"}, "ground_state": {"method": "r²SCAN+rVV10", "program": "our DFT code", "energy_above_hull_meV_per_atom": 54, "magnetic_order": "none"}, "notes_on_the_results": {"notes": ["The basins leave out 4% of the cell, where the density is under 0.001 electrons per bohr³.", "The remaining notes are on the crystal's structure and ground state.", "At its size, the gap in r²SCAN+rVV10 is typically 20 to 40% too narrow, by our tests, and can be under half the real one."]}, "run_times": {"this_property": ["Our DFT code, r²SCAN+rVV10 single point with Bader charges (7 atoms, 147 k-points): 34 s on 4 vCPUs (Intel Xeon)."]}}